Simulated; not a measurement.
{"formula": "Ti(H2PO4)(PO4)", "space_group": "P2_1/c", "property": "band gap under pressure", "method": {"name": "r²SCAN+rVV10, from cells of slightly less and more volume with the shape and atoms relaxed, at 0 K", "program": "dft", "known_error": "In our tests of r²SCAN on nine mostly stiff crystals without moments, the gap's dE/d ln V was on average 1.0 eV from the measured one and its dE/dP 7 meV per GPa, though a soft crystal's error per GPa can be many times that."}, "notes": ["Its molecules, chains or layers are only weakly bound to one another, so the modulus, and any slope per GPa, is rough.", "The remaining notes are on the crystal's structure and ground state.", "In a wide-gap oxide of Ti, V, Nb, Ta, Mo or W, the gap in r²SCAN+rVV10 is typically 0 to 15% below the measured edge of absorption, by our tests."], "values": {"gap_slope_with_pressure_meV_per_GPa": 45.0, "gap_slope_with_log_volume_eV": -1.81, "least_direct_gap_slope_with_log_volume_eV": -2.18, "hydrostatic_bulk_modulus_GPa": 40.1}, "structure": {"cell": {"a": 5.148, "b": 6.302, "c": 18.375, "beta": 89.25}, "sites": [["Ti", "4e", 0.2386, 0.2245, 0.1679], ["H", "4e", 0.1649, 0.6928, 0.0571], ["H", "4e", 0.379, 0.1458, 0.4417], ["P", "4e", 0.2362, 0.6782, 0.9394], ["P", "4e", 0.2761, 0.7728, 0.7147], ["O", "4e", 0.0292, 0.2637, 0.5772], ["O", "4e", 0.0713, 0.7718, 0.7758], ["O", "4e", 0.2196, 0.0698, 0.4289], ["O", "4e", 0.2416, 0.5784, 0.6658], ["O", "4e", 0.2457, 0.5337, 0.1655], ["O", "4e", 0.304, 0.7216, 0.0218], ["O", "4e", 0.4527, 0.2714, 0.7519], ["O", "4e", 0.4582, 0.7256, 0.3973]], "relaxed_in": "r²SCAN+rVV10", "starting_structure": "a calculated one from the Materials Project"}, "ground_state": {"method": "r²SCAN+rVV10", "program": "dft", "energy_above_hull_meV_per_atom": 9, "band_gap_eV": 3.31, "magnetic_order": "none"}, "notes_on_the_results": {"notes": ["With 2% less and more volume (steps of 0.02 in ln V), and the shape and atoms relaxed, the pressure changes by +0.88 and −0.72 GPa, which is a bulk modulus of 40.1 GPa. Each 1% of volume changes a by 0.25%, b by 0.19% and c by 0.56%, and the angles too.", "The r²SCAN+rVV10 gap changes by +36 meV when squeezed and by −36 meV when stretched, so dE/d ln V is −1.81 eV and dE/dP is 45.0 meV per GPa.", "The least direct gap changes by +44 meV when squeezed and by −43 meV when stretched, so its dE/d ln V is −2.18 eV and its dE/dP is 54.4 meV per GPa."]}, "run_times": {"this_property": ["r²SCAN+rVV10 relaxation in a fixed cell, 9 runs (52 atoms, 70 k-points): from 30 s (3 steps) to 3.4 min (8 steps) on 16 vCPUs, summing to 12 min.", "r²SCAN+rVV10 single point with band energies, 3 runs (52 atoms, 16 k-points, bands at 39 k-points): 15 to 54 s each on 16 vCPUs, summing to 98 s.", "Together these used 3.7 vCPU-hours."]}}